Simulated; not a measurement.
{"formula": "W2Te3Se", "space_group": "Pm", "property": "lattice thermal conductivity", "of": {"temperature_K": 600}, "method": {"name": "the phonons' Boltzmann equation with three-phonon, four-phonon and isotope scattering but none by electrons, and wave-like tunnelling between branches, on forces from r²SCAN+rVV10", "program": "The DFT code, phono3py 4.13 and FourPhonon 1.3, with our own scripts for the force constants", "known_error": "In our test on six metals, against the lattice's part in published calculations that have the electrons' scattering, three came within 15% and three were about 2 to 4 times too high, and four carbides and nitrides that we checked for their high values were 4 to 9 times too high."}, "notes": ["Te and Se are ordered here on sites with like surroundings, over which a real sample may mix them at random. The conductivity is the ordered model's. Scattering by disorder is left out, so the disordered alloy's may be several times lower, above all where it mixes unlike masses.", "The conductivity is a mean over directions, for the perfect lattice as it is at 0 K, whether or not that survives to this temperature.", "The force constants were fitted to the forces in 244 randomly displaced supercells, without the long-range forces of Born charges, which need a gap.", "Across weak bonds the value is the least sure: in three layered crystals, other random supercells moved it by 11 to 24%, and the ratio of the best direction to the worst by up to 37%.", "The strongest bonds set the cubic forces' share, which says little of a loosely held atom.", "The carriers' medians are weighted by the heat that each mode carries, and that of the free path needn't be the product of the other two. These medians follow whichever modes still carry the heat, so more scattering can raise them.", "The carriers' speed along a direction is only its part that way, and the figures that name no direction are of the mean.", "Branches are counted from the lowest at each wavevector.", "The phonons' mesh has 2,079 wavevectors, and a listed mode's share of the heat is that of all its equivalent wavevectors together. The modes nearest Γ also stand for the longer waves that the mesh misses, so their shares, and those of the lowest frequencies, depend on the mesh.", "Tunnelling between branches is in the conductivity, and is left out of the shares of the heat and of the medians.", "The grains' walls are taken to scatter every phonon. The values by axis within one grain include tunnelling.", "An element's sites are numbered in the order in which the structure lists them.", "The heat capacity and the diffusivity too are the vibrations' alone.", "The supercells' electrons are smeared by 0.2 eV, which weakens any anomaly that comes from the Fermi surface.", "Wavevectors q are in the reciprocal axes of the conventional cell.", "The values leave out spin–orbit coupling."], "caution": "The crystal's structure or ground state is in some doubt; see the notes after the results.", "values": {"conductivity_W_per_m_K": 4.0, "conductivity_by_axis_W_per_m_K": {"a": 6.8, "b": 4.6, "c": 0.44}, "isotopically_pure_conductivity_W_per_m_K": 4.0, "conductivity_in_100_nm_grains_W_per_m_K": 2.8, "conductivity_by_axis_within_one_100_nm_grain_W_per_m_K": {"a": 4.8, "b": 3.4, "c": 0.24}, "frequency_below_which_heat_is_carried_in_100_nm_grains_cm-1": {"50%": 49, "90%": 98}, "percent_of_heat_by_the_lowest_three_branches_in_100_nm_grains": 80, "lattice_thermal_diffusivity_mm2_per_s": 2.5, "isochoric_heat_capacity_MJ_per_m3_K": 1.6, "heat_carriers": {"median_free_path_nm": 31, "median_speed_km_per_s": 2.1, "median_lifetime_ps": 11, "percent_of_heat_capacity_that_carries_half_the_heat": 2.3}, "heat_carriers_along_the_best_direction": {"median_speed_km_per_s": 2.1, "median_lifetime_ps": 11, "percent_of_heat_capacity_that_carries_half_the_heat": 1.4}, "heat_carriers_along_the_worst_direction": {"median_speed_km_per_s": 0.9, "median_lifetime_ps": 57, "percent_of_heat_capacity_that_carries_half_the_heat": 0.06}, "frequency_below_which_heat_is_carried_cm-1": {"50%": 43, "90%": 91}, "percent_of_heat_by_frequency_cm-1": {"0 to 20": 15, "20 to 40": 30, "40 to 60": 22, "60 to 80": 17, "80 to 100": 9, "100 to 120": 2, "over 120": 4}, "percent_of_heat_by_branch": {"1": 27, "2": 21, "3": 36, "4": 5, "5": 5, "6": 1, "7 to 18": 5}, "modes_that_carry_the_most_heat": [{"branch": 3, "at": "q = (1/11, 0, 0)", "equivalent_wavevectors": 2, "frequency_cm-1": 22, "speed_km_per_s": 4.4, "lifetime_ps": 47, "percent_of_heat": 1.2}, {"branch": 3, "at": "q = (1/11, 0, −1/9)", "equivalent_wavevectors": 2, "frequency_cm-1": 22, "speed_km_per_s": 4.3, "lifetime_ps": 55, "percent_of_heat": 1.2}, {"branch": 2, "at": "q = (0, 1/21, 1/9)", "equivalent_wavevectors": 4, "frequency_cm-1": 13, "speed_km_per_s": 2.5, "lifetime_ps": 84, "percent_of_heat": 1.2}, {"branch": 3, "at": "q = (1/11, 1/21, 0)", "equivalent_wavevectors": 4, "frequency_cm-1": 28, "speed_km_per_s": 4.2, "lifetime_ps": 28, "percent_of_heat": 1.1}, {"branch": 3, "at": "q = (1/11, 1/21, 1/9)", "equivalent_wavevectors": 4, "frequency_cm-1": 28, "speed_km_per_s": 4.1, "lifetime_ps": 28, "percent_of_heat": 0.9}, {"branch": 3, "at": "q = (0, 0, 1/9)", "equivalent_wavevectors": 2, "frequency_cm-1": 9, "speed_km_per_s": 1.7, "lifetime_ps": 230, "percent_of_heat": 0.9}, {"branch": 3, "at": "q = (0, 1/21, 1/9)", "equivalent_wavevectors": 4, "frequency_cm-1": 19, "speed_km_per_s": 3.5, "lifetime_ps": 33, "percent_of_heat": 0.9}, {"branch": 3, "at": "q = (1/11, 1/21, −1/9)", "equivalent_wavevectors": 4, "frequency_cm-1": 30, "speed_km_per_s": 4.1, "lifetime_ps": 27, "percent_of_heat": 0.9}], "heat_capacity_weighted_anharmonic_linewidth_percent_of_frequency": 1.4, "cubic_forces_at_classical_thermal_displacements_percent_of_harmonic": 20, "four_phonon_percent_of_heat_carrying_phonons_scattering": 4, "tunnelling_percent_of_conductivity": 2}, "structure": {"cell": {"a": 6.258, "b": 3.432, "c": 7.124, "beta": 90.87}, "sites": [["W", "1a", 0, 0, 0], ["W", "1b", 0.3561, 0.5, 0.0277], ["Te", "1a", 0.2632, 0, 0.3058], ["Te", "1a", 0.6021, 0, 0.8011], ["Te", "1b", 0.752, 0.5, 0.2226], ["Se", "1b", 0.0899, 0.5, 0.7552]], "relaxed_in": "r²SCAN+rVV10", "starting_structure": "a calculated one from the Open Quantum Materials Database"}, "ground_state": {"method": "r²SCAN+rVV10", "program": "dft", "energy_above_hull_meV_per_atom": 17, "magnetic_order": "none"}, "notes_on_the_results": {"notes": ["In r²SCAN+rVV10 the crystal has no gap, or one of under 0.1 eV. Heat that electrons carry, which is most of a good metal's, is left out, and so is their scattering of phonons. In our test, InAs, InSb and black phosphorus, whose calculated gaps are under 0.1 eV, came within 13% of their measured conductivities. Cu, TiC and θ-TaN came within 15% of the lattice's part in published calculations that have that scattering, but W was 4 times as high. Al was about 2 to 3.5 times as high as published even without it. TiN, HfN, TaC and NbC, which were checked for their high values, were 4 to 9 times as high as published lattice parts.", "The conductivity would be 5% higher without four-phonon scattering, and 5% lower in the relaxation-time approximation.", "Our own correction for the longest sound waves, which phono3py's mesh samples poorly, gives 6% of the conductivity.", "By the fitted force constants, the lowest optical mode at Γ is 96 cm⁻¹, with 56% of its kinetic energy on Te (49% on Te1), 23% on W (13% on W1 and 11% on W2) and 21% on Se; and the lowest mode of the waves that double the cell, at q = (0, 0, 1/2), is 14 cm⁻¹, moving the atoms mostly along b, with 47% of its kinetic energy on Te (16% on Te2 and 16% on Te3) and 44% on W (22% on W1 and 22% on W2). Under 40 cm⁻¹ the fit can be off by tens of cm⁻¹, and can hide a weak instability. A mode can be low because its atoms are heavy, so these shares needn't show which atom is held most loosely.", "A separate calculation of its harmonic spectrum, by frozen waves, found no imaginary mode at its own wavevectors.", "The remaining notes are on the crystal's structure and ground state.", "Learned potentials relaxed some other structures of this formula and put them higher, and DFT didn't calculate them, so one may still be lower."]}, "run_times": {"this_property": ["Drawing of randomly displaced supercells: 1 s on 4 vCPUs (Intel Xeon).", "r²SCAN+rVV10 single point, 248 runs: from 10 s (18 atoms, 48 k-points) to 47 s (30 atoms, 4×4×4 k-mesh) on 16 vCPUs (AMD EPYC), summing to 78 min.", "phono3py and FourPhonon, phonon Boltzmann transport with three-phonon scattering and randomly sampled four-phonon processes, after a fit of force constants to given forces (6 atoms, 2,079 three-phonon q-points): 5.0 min on 16 vCPUs (Intel Xeon).", "Together these used 22 vCPU-hours."]}}